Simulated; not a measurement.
{"formula": "CaAcOsO6", "space_group": "P312", "property": "electric field gradients and quadrupole couplings", "method": {"name": "r²SCAN", "program": "dft", "known_error": "In our tests on 74 crystals, none a known magnet or with a U, 83 quadrupole couplings lay typically 10% from the measured ones, but small ones can be far off, and in four salts with nearly degenerate d orbitals Fe's Mössbauer splittings were mostly 1.6 to 3 times too large."}, "notes": ["The gradients are for atoms at rest. Vzz is the tensor's principal value of largest size. A coupling is the size of eQVzz/h, for the isotope's tabulated quadrupole moment Q (Stone, IAEA, INDC(NDS)-0833, 2021). The gradients are calculated with harder PAW data than usual, which can change the gradients at elements other than Os by about a tenth.", "Spin–orbit coupling is left out, which can move the gradients at and beside Os. In our tests it moved some heavy elements' by next to nothing, and Bi's in Bi₂Se₃ by over half.", "The gradients are those of the magnetic state, whose order, uneven filling of the orbitals or slight distortion can give a site a gradient or an asymmetry that the structure's symmetry forbids. Where it makes a site's atoms differ, the largest is given. An NQR line leaves out the hyperfine field of that order, which would split it.", "The remaining notes are on the crystal's structure and ground state.", "Without a U, r²SCAN can turn an insulating oxide or halide with moments into a metal.", "The magnetic orders were compared without spin–orbit coupling, which is strong on Os, and can change which is lowest.", "r²SCAN can give a metal moments that are too large, or that the real one lacks, and can choose the wrong order."], "caution": "Some of these results are doubtful; see the notes after them.", "values": {"sites": {"Ca": {"Vzz_1e21_V_per_m2": 2.17, "asymmetry": 0.0, "isotope": "43Ca", "quadrupole_coupling_size_MHz": 2.14, "highest_NQR_line_MHz": 0.459}, "Ac": {"Vzz_1e21_V_per_m2": -9.85, "asymmetry": 0.0}, "O": {"Vzz_1e21_V_per_m2": 3.69, "asymmetry": 0.16, "isotope": "17O", "quadrupole_coupling_size_MHz": 2.29, "highest_NQR_line_MHz": 0.683}}}, "structure": {"cell": {"a": 5.555, "c": 5.151}, "sites": [["Ca", "1a", 0, 0, 0], ["Ac", "1d", "1/3", "2/3", 0.5], ["Os", "1e", "2/3", "1/3", 0], ["O", "6l", 0.388, 0.0564, 0.7902]], "relaxed_in": "r²SCAN", "starting_structure": "a calculated one from the Alexandria database"}, "ground_state": {"method": "r²SCAN", "program": "dft", "energy_above_hull_meV_per_atom": 33, "magnetic_order": "ferromagnetic"}, "notes_on_the_results": {"notes": ["By Löwdin's projections, Os's d orbitals hold 5.45 electrons, and dxy + dx²−y² − (dxz + dyz)/2 − dz² is +0.06, with z along the axis of Vzz. These counts move charge from anions to cations, so they compare only between sites with like neighbours, and to about 0.03 electron. A positive imbalance makes Vzz more positive, but uneven p orbitals, which aren't counted, often outweigh it.", "At Ca, Ac and O, a coarser mesh of k-points may change the gradient by up to a quarter, or by 0.04 × 10²¹ V/m² where it is small.", "The remaining notes are on the crystal's structure and ground state.", "The Os ions lie on a symmetry axis and, by a rough count from the net moment, may have their d level partly filled. Uniform strains that split it led to no clearly lower state, but no run started from a Jahn–Teller distortion that alternates from ion to ion. So r²SCAN could have missed a gap that needs such a distortion, or an order of the orbitals or charges.", "Spin–orbit coupling takes the ground state's density of states at the Fermi level from 0.55 to 0.43 per eV per atom."]}, "run_times": {"this_property": ["r²SCAN single point with electric field gradients, 2 runs (9 atoms, spin-polarised, 800 eV cutoff): 2.8 min (1,872 k-points) and 6.2 min (3,600 k-points) on 16 vCPUs (Intel Xeon).", "r²SCAN single point (9 atoms, 768 k-points, spin-polarised): 19 s on 16 vCPUs (AMD EPYC).", "Together these used 2.5 vCPU-hours."]}}